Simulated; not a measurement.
{"formula": "NaH2AsO4·H2O", "space_group": "P2_1/m", "property": "Bader charges", "method": {"name": "r²SCAN+rVV10, with Bader's analysis of the density", "program": "our DFT code", "known_error": "In our tests on over 100 crystals, our DFT code's and VASP's mean charges of an element differed by 0.01 e in the median, and by about 0.3 e at most, in perchlorates, where our DFT code's match a calculation with all the electrons."}, "notes": ["Sites are numbered by element in the order of the structure's list, and are given only where an element's atoms differ by 0.05 e or more.", "A Bader charge is not an oxidation state: in a salt it's usually smaller, and in an alloy it also counts how the atoms share the space.", "Our own script averages the atoms' charges, and gives any maximum of the density on a bond between two like atoms of a non-metal or metalloid to those atoms.", "The remaining notes are on the crystal's structure and ground state.", "The gap in r²SCAN+rVV10 is typically 20 to 30% too narrow, by our tests."], "values": {"mean_charges_e": {"Na": 0.9, "H": 0.64, "As": 2.81, "O": -1.25}, "charges_of_unlike_sites_e": {"O1": -1.28, "O2": -1.25, "O3": -1.22, "O4": -1.25}, "mean_basin_volumes_Å3": {"Na": 8.4, "H": 1.6, "As": 8.0, "O": 17.5}}, "structure": {"cell": {"a": 5.353, "b": 7.06, "c": 5.844, "beta": 92.54}, "sites": [["Na", "2a", 0, 0, 0], ["H", "2e", 0.3256, 0.25, 0.7946], ["H", "2e", 0.4542, 0.25, 0.0387], ["H", "4f", 0.2526, 0.059, 0.415], ["As", "2e", 0.6882, 0.25, 0.4775], ["O", "2e", 0.2905, 0.25, 0.9581], ["O", "2e", 0.3746, 0.25, 0.5013], ["O", "2e", 0.7728, 0.25, 0.2097], ["O", "4f", 0.1926, 0.5682, 0.3542]], "relaxed_in": "r²SCAN+rVV10", "starting_structure": "a measured one, of the deuterated compound, from the Crystallography Open Database"}, "ground_state": {"method": "r²SCAN+rVV10", "program": "our DFT code", "energy_above_hull_meV_per_atom": 0, "magnetic_order": "none"}, "notes_on_the_results": {"notes": ["The remaining notes are on the crystal's structure and ground state.", "Its volume ends 6% smaller than in the measured structure from which it began. The calculation leaves out thermal and zero-point expansion."]}, "run_times": {"this_property": ["Our DFT code, r²SCAN+rVV10 single point with Bader charges (22 atoms, 180 k-points): 11 s on 16 vCPUs (AMD EPYC)."]}}